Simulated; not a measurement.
{"formula": "Ti3AlC2", "space_group": "P6_3/mmc", "property": "the optical frequencies, with the atoms that move in each", "method": {"name": "lattice dynamics at Γ, starting from the crystal as relaxed in revPBE+D3", "program": "our DFT code", "run_in": "revPBE+D3", "as_run": ["Our DFT code calculated the vibrations at Γ by perturbation theory in revPBE+D3, for the relaxed crystal."], "in_general": "The harmonic frequencies at the zone centre of the primitive cell are calculated in the ground state's own method and magnetic order, for a metal or an insulator. They leave out the longitudinal shift, anharmonicity and the rest of the zone, so they can't show that a crystal is stable. Against 15 or more crystals' measurements, r²SCAN's and HSE06's highest frequency was typically 2 or 3% off, more if soft. Our DFT code gives the force constants, or VASP the forces on displaced atoms, from which our own scripts take them. The scripts impose the crystal's symmetry and the acoustic sum rule, and find the modes."}, "notes": ["Our DFT code calculated the vibrations at Γ by perturbation theory in revPBE+D3, for the relaxed crystal."], "values": {"lowest_optical_vibration_at_Γ_in_cm⁻¹": 81, "highest_vibration_at_Γ_without_the_longitudinal_shift_in_cm⁻¹": 691}, "structure": {"cell": {"a": 3.027, "c": 18.31}, "sites": [["Ti", "2a", 0, 0, 0], ["Ti", "4f", "1/3", "2/3", 0.1286], ["Al", "2b", 0, 0, 0.25], ["C", "4f", "1/3", "2/3", 0.5697]], "relaxed_in": "revPBE+D3", "starting_structure": "a calculated one from the Materials Project"}, "notes_on_the_results": {"notes": ["Optical vibrations at Γ in cm⁻¹, each with the element that has the largest share of its kinetic energy: 81 (×2, 86% Ti), 123 (86% Ti), 134 (×2, 60% Al), 181 (×2, 84% Al), 194 (×2, 92% Ti), 204 (54% Ti), 216 (×2, 55% Ti), 284 (93% Ti), 295 (×2, 100% Ti), 296 (×2, 98% Ti), 314 (72% Al), 374 (58% Al), 419 (98% Ti), 438 (84% Ti), 571 (85% C), 582 (85% C), 651 (×2, 92% C), 652 (×2, 92% C), 656 (×2, 85% C), 657 (×2, 85% C), 687 (93% C), 691 (93% C).", "Each element's frequency in cm⁻¹, if one of its atoms moved in every primitive cell, all in step, with the other atoms held, as a root mean square over sites and directions: Ti 297, Al 229 and C 613. That leaves out the forces between an atom and its own copies, the nearest 3.0 Å away, so an atom that moved alone could be far faster. The root mean square of all the frequencies at Γ, with the three acoustic ones as zero, is 422 cm⁻¹."]}, "run_times": {"this_calculation": ["Our DFT code, revPBE+D3 DFPT Γ-point phonons with their ground state (12 atoms, 768 k-points): 1.9 min on 16 vCPUs (AMD EPYC)."]}}